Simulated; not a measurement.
{"formula": "Ta2Rh3", "space_group": "Fdd2", "property": "plasma frequency and Fermi velocity", "method": {"name": "r²SCAN", "program": "The DFT code and BoltzTraP2 26.3.1", "known_error": "In our tests on 28 metals, its plasma frequencies missed the measured ones by 13% in the median and were mostly too high, most of all in the magnets Fe and FeSn, at 1.7 and 2.6 times the measured."}, "notes": ["BoltzTraP2 interpolated the bands from 240 irreducible k-points. The sums over the Fermi surface are at 300 K, without spin–orbit coupling. The plasma frequency is Drude's, unscreened. All electrons are taken to have one mean free path λ, which isn't calculated. Correlations that make electrons heavier are left out."], "values": {"plasma_frequency_eV": 2.34, "rms_fermi_velocity_1e5_m_per_s": 2.22, "resistivity_times_mean_free_path_1e-16_ohm_m2": 21.3, "lowest_plasma_frequency_eV": 1.92, "highest_plasma_frequency_eV": 2.55, "resistivity_times_mean_free_path_along_best_axis_1e-16_ohm_m2": 17.5, "resistivity_times_mean_free_path_along_worst_axis_1e-16_ohm_m2": 31.3}, "structure": {"cell": {"a": 9.436, "b": 13.169, "c": 4.959}, "sites": [["Ta", "16b", 0.0409, 0.1955, 0], ["Rh", "8a", 0, 0, 0.0642], ["Rh", "16b", 0.0559, 0.1017, 0.5394]], "relaxed_in": "r²SCAN", "starting_structure": "a calculated one from the Alexandria database"}, "ground_state": {"method": "r²SCAN", "program": "dft", "energy_above_hull_meV_per_atom": 73, "magnetic_order": "none"}, "notes_on_the_results": {"notes": ["The plasma frequency is 2.55 eV along a, 2.49 along c and 1.92 along b, with a root mean square of 2.34. On their own k-mesh, these sums have 0.66 states per eV and atom at the Fermi level.", "The resistivity times λ is 17.5 × 10⁻¹⁶ Ω m² along c, 19.3 along a and 31.3 along b, with a harmonic mean of 21.3."]}, "run_times": {"this_property": ["r²SCAN single point with band energies, 3 runs (10 atoms, 324 k-points): from 7 s (bands at 90 k-points) to 55 s (bands at 240 k-points) on 16 vCPUs, summing to 83 s.", "BoltzTraP2, band interpolation and Boltzmann transport, 2 runs (10 atoms, 6 bands): 4 s (90 irreducible k-points) and 5 s (240 irreducible k-points) on 4 vCPUs (AMD EPYC).", "Together these used 23 vCPU-minutes."]}}